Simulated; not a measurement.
{"material": "amorphous Al₆₉Ba₁₇Hf₁₄ oxide", "nominal_atomic_percent": {"Al": 27.77, "Ba": 6.84, "Hf": 5.63, "O": 59.76}, "how_its_cells_were_made": "The learned potential PET-MAD-S 1.6 cooled 6 melts of about 101 atoms (starting temperature 3300 to 3700 K) at 72 to 82 K/ps, with its pressure corrected to DFT's, to 45% of their starting temperature, and then to 300 K in a few ps. VASP, in r²SCAN+rVV10 without spin, then relaxed each glass's atoms and volume at 0 K. Springs kept the hot anions from pairing. So fast a quench leaves more disorder than a real glass has, and the composition may really crystallise or unmix.", "cell": "Number 2 of 6. One cell's values scatter about the glass's.", "atoms_in_the_cell": {"Al": 28, "Ba": 7, "Hf": 5, "O": 59}, "structure": {"method": "A learned potential's quench, last relaxed in r²SCAN+rVV10 by our DFT code.", "cubic_cell_side_angstrom": 11.012, "positions_angstrom": {"Al": [[6.17, 9.98, 6.22], [4.34, 0.83, 7.88], [1.18, 5.87, 9.0], [6.77, 6.88, 10.99], [6.4, 5.49, 7.93], [9.04, 1.12, 2.33], [10.01, 5.37, 4.17], [4.92, 7.11, 5.56], [10.98, 7.87, 10.58], [7.71, 9.66, 3.41], [6.9, 2.58, 8.72], [2.01, 7.02, 6.04], [10.01, 8.13, 2.73], [4.94, 10.16, 4.02], [1.44, 1.41, 6.54], [4.04, 1.25, 5.06], [4.17, 0.11, 0.01], [6.55, 1.87, 0.7], [0.4, 9.66, 5.15], [1.77, 10.99, 9.27], [1.14, 1.56, 0.89], [5.91, 9.36, 1.05], [0.38, 8.72, 7.91], [3.57, 8.94, 7.7], [1.36, 2.89, 9.23], [0.62, 4.5, 6.39], [6.34, 8.45, 8.94], [7.59, 6.35, 2.49]], "Ba": [[9.05, 10.68, 10.54], [1.81, 9.52, 2.12], [1.14, 5.15, 1.6], [8.98, 0.66, 6.63], [9.1, 4.11, 10.37], [6.78, 3.49, 4.36], [8.58, 7.48, 6.09]], "Hf": [[4.66, 6.03, 2.24], [0.17, 2.16, 3.84], [3.76, 2.52, 2.39], [4.32, 4.28, 10.1], [3.46, 7.52, 10.68]], "O": [[6.07, 2.97, 10.36], [3.59, 7.49, 6.7], [0.98, 0.13, 10.79], [8.31, 5.57, 3.93], [7.5, 4.13, 8.1], [10.5, 8.44, 1.1], [4.89, 4.8, 8.38], [3.48, 0.09, 3.8], [7.71, 9.94, 5.14], [1.89, 5.37, 5.66], [5.6, 0.41, 5.17], [0.65, 2.81, 5.85], [10.55, 9.47, 3.68], [6.83, 8.73, 10.64], [10.79, 1.09, 2.01], [1.69, 8.28, 10.4], [10.96, 6.14, 10.22], [5.67, 2.14, 2.16], [4.55, 8.34, 9.06], [6.25, 6.35, 6.4], [4.6, 10.23, 7.19], [7.05, 9.34, 7.64], [8.26, 2.05, 1.05], [3.74, 4.27, 1.43], [1.04, 7.08, 7.67], [10.66, 3.96, 3.41], [5.1, 6.11, 10.94], [10.3, 8.78, 9.25], [4.15, 9.43, 0.58], [9.18, 1.7, 4.01], [6.03, 9.9, 2.73], [5.8, 1.69, 7.75], [0.81, 4.28, 8.22], [3.08, 1.09, 0.99], [5.93, 0.23, 0.23], [10.46, 9.41, 6.62], [8.36, 1.65, 8.98], [6.33, 5.04, 2.47], [3.54, 0.26, 9.38], [3.06, 2.91, 9.48], [10.76, 6.66, 3.27], [0.76, 0.41, 5.26], [4.36, 6.35, 4.13], [5.32, 8.79, 5.1], [2.68, 5.73, 9.91], [3.02, 7.11, 1.57], [8.14, 6.15, 0.79], [4.08, 2.8, 4.32], [1.92, 9.67, 8.06], [0.61, 2.9, 10.82], [10.16, 5.28, 5.92], [1.04, 1.33, 8.28], [8.26, 8.0, 3.1], [1.68, 2.52, 2.48], [6.95, 6.76, 9.1], [1.66, 8.49, 5.18], [3.18, 1.36, 6.6], [6.07, 7.54, 1.69], [8.41, 10.56, 2.11]]}}, "density": {"method": "The volume that VASP's r²SCAN+rVV10 gave after the learned potential's quench.", "known_error": "It was 4% from the measured density (root mean square) in 45 oxide glasses and dense films.", "g_per_cm3": 4.42}, "thermal_conductivity": {"method": "Calculated by the harmonic theory of Allen and Feldman, in r²SCAN+rVV10 without spin, by our plane-wave PAW DFT code. That relaxed the cell's atoms again at its volume, to 0.003 eV/Å, and found its force constants by perturbation theory, at 500 eV and Γ. They were interpolated to 4×4×4 wavevectors, with the long-ranged forces of the Born charges. A mode's diffusivity sums its couplings to the others by the heat flux, and we gave that sum's delta function a Gaussian's standard deviation of 1.3 meV, which is four spacings of the lower half of the modes. The modes have Bose–Einstein statistics, and the structure is frozen at every temperature. Anharmonicity, the long free paths of sound waves, any electrons' heat and a film's interfaces are left out.", "known_error": "It usually reads low, and it failed its check on films. For about 55 bulk oxide glasses at room temperature, it gave a median 0.8 of the measured value, and 0.65 to 1.1 for eight in ten. About a quarter of those were measured as diffusivities, which we multiplied by our own heat capacities. For 19 oxide and nitride films the median was 0.8 too, but that range was 0.5 to 1.6, and it predicted the changes between one laboratory's films no better than assuming none. In–Zn and In–Ga–Zn oxides read 0.45 to 0.75, and no oxide of Hf or Zr could be checked. Other temperatures are nearly unchecked, and the cold values can be much lower still, as Si₃N₄'s was at 100 K.", "at_300_k_w_per_m_k": 0.78, "along_x_y_and_z_at_300_k_w_per_m_k": [0.638, 0.814, 0.89], "by_temperature_w_per_m_k": {"100 K": 0.347, "150 K": 0.508, "200 K": 0.628, "250 K": 0.716, "300 K": 0.78, "400 K": 0.864, "500 K": 0.913, "600 K": 0.943}}, "dielectric_response": {"method": "Perturbation theory in r²SCAN+rVV10 by our DFT code, on a shifted 2×2×2 mesh, with the ions' part from the harmonic modes at Γ. One soft mode can dominate that part in a cell.", "known_error": "These weren't themselves checked against measurements. In 356 oxide cells both constants were a median 2% above those of a method in VASP, whose static constant erred by about 25% against measured oxides. That one was 1.6 to 1.8 times too high for five of nine films with much La or Zr, and only 0.4 to 0.6 of the four highest measured constants, those of Nb₂O₅, SrTa₂O₆, LaLuO₃ and a bismuth borate.", "electronic_dielectric_constant": 2.98, "static_dielectric_constant": 10.4, "mean_born_charges_e": {"Al": 2.65, "Ba": 2.67, "Hf": 4.28, "O": -1.94}}, "run_times": ["r²SCAN+rVV10 relaxation, perturbation theory with a field and Allen–Feldman sums in our DFT code (99 atoms): 482 s on 16 vCPUs (AMD EPYC)."]}